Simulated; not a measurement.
{"formula": "Cs2RbSn2Br7", "space_group": "I4/mmm", "property": "orbital make-up of the electronic states", "method": {"name": "r²SCAN+rVV10, with Löwdin's projections of the states", "program": "our DFT code", "known_error": "In our tests on 61 crystals, our DFT code and VASP agreed within 0.05 eV on a centre and 1 point on a share nine times in ten, but another choice of orbitals often changes a share by 10 to 60% of itself, and typically moves a centre by 0.1 eV, or by 0.3 for an early metal's d and 0.7 for a metal's p."}, "notes": ["Our DFT code projects the states on free atoms' orbitals, made orthogonal by Löwdin's method, and our own script averages over energy, so counts and shares are approximate.", "A shell's centre is the mean energy of the middle 80% of its filled states, over all its element's atoms, and its marks are the means around their 10% and 90% points. Its count includes its share of the bonds, so a formally empty shell has one too.", "Energies are from the valence-band top, and states are counted down to −17 eV. A shell may have gaps between its marks, so its centre is a mean and needn't be a level. Weight in a distant band can pull a mark far out, and the centre too.", "The shares of the highest filled and the lowest empty state are means over any states that are degenerate with them. Those within 0.3 eV can differ, since a flatter band nearby can outweigh that state.", "The rest of the states lies in shells that aren't named, such as most elements' outer s, or in no orbital, as between the atoms. Most metals' empty p shells aren't projected on, so their neighbours' counts and shares take in part of that weight.", "The empty d shell of Cs isn't projected on, so the other atoms' shares take in part of that weight.", "These states are calculated without spin–orbit coupling, which would split Br 4p, Cs 5p, Rb 4p and Sn 5p.", "The remaining notes are on the crystal's structure and ground state.", "With spin–orbit coupling a gap in r²SCAN+rVV10 is usually too narrow, so it needn't be nearer the real one than the gap without."], "caution": "The crystal's structure or ground state is in some doubt; see the notes after the results.", "values": {"filled_shells": {"Cs 5p": {"electrons_per_atom": 6.0, "centre_eV": -9.12, "lower_mark_eV": -9.1, "upper_mark_eV": -9.1}, "Rb 4p": {"electrons_per_atom": 6.0, "centre_eV": -12.07, "lower_mark_eV": -12.1, "upper_mark_eV": -12.1}, "Sn 5s": {"electrons_per_atom": 1.9, "centre_eV": -6.11, "lower_mark_eV": -9.5, "upper_mark_eV": -1.2}, "Sn 5p": {"electrons_per_atom": 1.6, "centre_eV": null, "lower_mark_eV": null, "upper_mark_eV": -2.6}, "Br 4p": {"electrons_per_atom": 5.5, "centre_eV": -3.46, "lower_mark_eV": -5.2, "upper_mark_eV": -2.6}}, "shares_within_0.3_eV_of_the_valence_band_top_percent": {"Br 4p": 52, "Sn 5s": 37, "Sn 5p": 8, "the rest": 3}, "shares_within_0.3_eV_of_the_conduction_band_bottom_percent": {"Sn 5p": 82, "Br 4p": 4, "the rest": 14}, "shares_of_the_highest_filled_state_percent": {"Br 4p": 56, "Sn 5s": 39, "Sn 5p": 3, "the rest": 2}, "shares_of_the_lowest_empty_state_percent": {"Sn 5p": 83, "Br 4p": 2, "the rest": 15}}, "structure": {"cell": {"a": 5.753, "c": 29.17}, "sites": [["Cs", "4e", 0, 0, 0.1791], ["Rb", "2a", 0, 0, 0], ["Sn", "4e", 0, 0, 0.3999], ["Br", "2b", 0, 0, 0.5], ["Br", "4e", 0, 0, 0.3005], ["Br", "8g", 0, 0.5, 0.0942]], "relaxed_in": "r²SCAN+rVV10", "starting_structure": "a calculated one from the Alexandria database"}, "ground_state": {"method": "r²SCAN+rVV10", "program": "our DFT code", "energy_above_hull_meV_per_atom": 34, "magnetic_order": "none"}, "notes_on_the_results": {"notes": ["Part of Sn 5p lies far down, among the s bands, which pull its lower mark down to −15.8 eV, and can pull its centre too, which comes out at −6.02 eV, so neither is given as a value.", "The highest energy at which Cs 5p holds most of the states is −9.05 eV, and the next band begins 0.20 eV above that. The highest energy at which Rb 4p holds most of the states is −12.05 eV, and the next band begins 2.85 eV above that.", "The remaining notes are on the crystal's structure and ground state.", "At its size, the gap in r²SCAN+rVV10 is typically 20 to 40% too narrow, by our tests, and can be under half the real one."]}, "run_times": {"this_property": ["Our DFT code, r²SCAN+rVV10 single point with density of states (12 atoms, 5×5×5 k-mesh, 10×10×10 k-mesh for the density of states): 42 s on 16 vCPUs (Intel Xeon)."]}}